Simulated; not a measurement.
{"formula": "C4H12Si", "space_group": "Pnma", "property": "spin–orbit splittings at the band edges", "method": {"name": "r²SCAN with spin–orbit coupling", "program": "dft", "known_error": "In our tests on 11 semiconductors with no atom heavier than tellurium, r²SCAN's split-off energies were typically 5% under the measured ones (in Carrier and Wei, arXiv:cond-mat/0403409), while its gaps are usually too narrow, and its spin splittings have had only one test against measurement (Sakano et al., arXiv:1205.3005)."}, "notes": ["The bands, and so the gap, were made self-consistent with spin–orbit coupling, with no atom moved.", "The crystal has an inversion, which with time reversal keeps every level twofold, so no band's spins are split.", "The remaining notes are on the crystal's structure and ground state.", "In a crystal of molecules, the gap in r²SCAN+rVV10 was typically 35 to 45% narrower than by G₀W₀ in our tests."], "values": {"r²SCAN_gap_without_the_coupling_eV": 6.32, "r²SCAN_gap_with_the_coupling_eV": 6.32, "valence_top_at": "Γ", "conduction_bottom_at": "Γ", "valence_spin_splitting_meV": 0, "valence_spin_splitting_coefficient_α_eV_Å": 0, "conduction_spin_splitting_meV": 0, "conduction_spin_splitting_coefficient_α_eV_Å": 0}, "structure": {"cell": {"a": 12.685, "b": 7.963, "c": 6.149}, "sites": [["Si", "4c", 0.1542, 0.25, 0.1313], ["C", "4c", 0.1516, 0.25, 0.8265], ["C", "4c", 0.2952, 0.25, 0.2223], ["C", "8d", 0.0854, 0.059, 0.2382], ["H", "4c", 0.071, 0.25, 0.7633], ["H", "4c", 0.3015, 0.25, 0.3996], ["H", "8d", 0.003, 0.0576, 0.1869], ["H", "8d", 0.0864, 0.0578, 0.416], ["H", "8d", 0.1218, 0.5574, 0.1812], ["H", "8d", 0.163, 0.6398, 0.6611], ["H", "8d", 0.1918, 0.1392, 0.7621]], "relaxed_in": "r²SCAN+rVV10", "starting_structure": "a calculated one from the Materials Project"}, "ground_state": {"method": "r²SCAN+rVV10", "program": "dft", "energy_above_hull_meV_per_atom": 32, "magnetic_order": "none"}, "notes_on_the_results": {"notes": ["Without the coupling, neither edge is a threefold level that lies clear of the other bands, so no split-off energy is given."]}, "run_times": {"this_property": ["r²SCAN single point, 2 runs (68 atoms): 6 s (18 k-points) and 11 s (72 k-points) on 16 vCPUs (AMD EPYC).", "r²SCAN single point with band energies, 2 runs (68 atoms, 18 k-points): 8 s (bands at 4 k-points) and 13 s (bands at 42 k-points) on 16 vCPUs (AMD EPYC).", "r²SCAN+SOC single point with band energies (68 atoms, 18 k-points, with a search for the band edges over many further k-points): 19 s on 16 vCPUs (AMD EPYC).", "Together these used 15 vCPU-minutes."]}}